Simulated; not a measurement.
{"formula": "BaSrPtO4", "space_group": "I4mm", "property": "band gap", "method": {"name": "HSE06, without phonons or spin–orbit coupling, but for the values that name the coupling", "program": "dft", "known_error": "We have no test on such crystals, and in our tests on nine compounds of Pd, Pt or Ir without moments, none an oxide, fluoride or chloride, HSE06 missed the measured gap by 0.3 eV on average, either way."}, "notes": ["The change that spin–orbit coupling makes to the gap is from HSE06 made self-consistent with it.", "Coordinates of k are in the reciprocal axes of the conventional cell."], "caution": "The crystal's structure or ground state is in some doubt; see the notes after the results.", "values": {"band_gap_eV": 0.88, "gap_type": "indirect", "valence_top_at": "zone-boundary point k = (0.5, 0.5, 0.5)", "conduction_bottom_at": "Γ", "least_direct_gap_eV": 1.21, "least_direct_gap_at": "zone-boundary point k = (0, 0, 1)", "band_gap_with_spin_orbit_eV": 0.79, "least_direct_gap_with_spin_orbit_eV": 1.35}, "structure": {"cell": {"a": 4.001, "c": 12.932}, "sites": [["Ba", "2a", 0, 0, 0], ["Sr", "2a", 0, 0, 0.2907], ["Pt", "2a", 0, 0, 0.6442], ["O", "2a", 0, 0, 0.4846], ["O", "2a", 0, 0, 0.8034], ["O", "4b", 0, 0.5, 0.165]], "relaxed_in": "r²SCAN", "starting_structure": "a calculated one from the Alexandria database"}, "ground_state": {"method": "r²SCAN", "program": "dft", "energy_above_hull_meV_per_atom": 73, "band_gap_eV": 0.0, "band_gap_with_spin_orbit_eV": 0.0, "magnetic_order": "none"}, "notes_on_the_results": {"notes": ["The structure was relaxed as a metal's, since r²SCAN leaves it no gap.", "The remaining notes are on the crystal's structure and ground state.", "The ground state's bands, in r²SCAN, touch or overlap only slightly, and that functional can close a real gap."]}, "run_times": {"this_property": ["HSE06 single point with band energies (7 atoms, 147 k-points, bands at 4 k-points): 16 s on 16 vCPUs (AMD EPYC).", "HSE06 single point (7 atoms, 147 k-points): 15 s on 16 vCPUs (AMD EPYC).", "HSE06+SOC single point with band energies (7 atoms, 147 k-points, bands at 2 k-points): 77 s on 16 vCPUs (AMD EPYC).", "Together these used 29 vCPU-minutes."]}}